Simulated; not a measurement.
{"title": "an adsorbed PtF taking F from the terrace, and leaving as PtF₂, on Pt(111) with 1 F on the cell's terrace", "sort": "a metal adatom's uptake of a ligand, and its desorption", "process": "chemical etching, by neutral molecules or atoms in a vacuum, with no ions, light or solvent", "equation": "*PtF + *F → PtF₂(g)", "notation": "A star marks an atom or group that is bound to the metal, and (g) one molecule in the gas. The adatom is written with every ligand that touches it, whether or not that also touches the terrace.", "surface": "Pt(111), with one Pt adatom as *PtF, and 1 further F on the terrace in each cell (0.9 per nm²). A learned potential relaxed 240 arrangements, and DFT 3 of the lowest that have just those ligands on the adatom, a further F near it and a whole terrace. The lowest that kept those ligands and the terrace in DFT is used, and another form may be lower.", "series": [{"series": "A metal's adatom takes a ligand from the terrace and desorbs (the element that it takes: F; the atoms of that element that it already has: 1; its other ligands, which are O atoms: 0; the atoms of that element on the cell's terrace: 1)", "what_changes": "the metal and its face", "here": "Pt on Pt(111)"}, {"series": "A metal's adatom takes a ligand from the terrace and desorbs (the metal and its face: Pt on Pt(111); the atoms of that element that it already has: 1; its other ligands, which are O atoms: 0; the atoms of that element on the cell's terrace: 1)", "what_changes": "the element that it takes", "here": "F"}, {"series": "A metal's adatom takes a ligand from the terrace and desorbs (the metal and its face: Pt on Pt(111); the element that it takes: F; its other ligands, which are O atoms: 0; the atoms of that element on the cell's terrace: 1)", "what_changes": "the atoms of that element that it already has", "here": 1}, {"series": "A metal's adatom takes a ligand from the terrace and desorbs (the metal and its face: Pt on Pt(111); the element that it takes: F; the atoms of that element that it already has: 1; its other ligands, which are O atoms: 0)", "what_changes": "the atoms of that element on the cell's terrace", "here": 1}], "method": {"slab": "The slab was cut from the bulk crystal, with 4 atomic layers. The lowest 2 are held at the bulk's places. For this record DFT relaxed all but the 32 held atoms of the slab's 67 (Pt₆₅F₂), in a periodic cell of 11.10 by 11.10 Å at 120° (1.07 nm²) that is 22.5 Å high.", "dft": "Plane-wave PAW DFT, with a cutoff of 570 eV (around which the plane waves fade out), a 3×3 mesh of k-points centred on Γ, Gaussian smearing of 0.2 eV and a dipole correction. Each gas is one molecule in a box, at the same cutoff. Structures were converged on r²SCAN+rVV10's own forces, to 0.03 eV/Å unless a doubt says otherwise, by our optimiser, in which a learned potential only chooses the next point. Each energy is then a single point with a search for lower electronic states, magnetic ones included. The values in rev-vdW-DF2 and RPBE are such single points on r²SCAN+rVV10's structures, and not those methods' own minima or saddles. RPBE has no dispersion term, so can put a state that dispersion binds, as it does a large adsorbed molecule, far too high.", "search": "Paths were searched with the potential PET-MAD (PET-MAD-S 1.6, learned from r²SCAN without spin), with D3(BJ) added. From 2 choices of reacting atoms it relaxed 97 poses with the bonds half made, tried to climb from 8 of them to saddles, and drove the bonds from 10 other starts, and found 18 paths, repeats included. The choices were of these sorts: with F pulled along the terrace; with F pulled off the terrace. 3 of the lowest paths were then tried in DFT. The record gives the lowest, preferring those without side reactions. Each saddle has a negative curvature in DFT, and was followed down on both sides. A lower path, or another reaction altogether, may exist. Beside those counts, a second search from 26 new starts, with another learned potential, offered DFT one further path. The path that is given came from it. Lastly, a learned potential tried 247 hops, turns and uptakes, in search of a lower route, with any minima that the terrace's symmetry or an exchange of like atoms relates taken as one. That gave none.", "zero_point_terms": "They are harmonic, from the vibrations of 7 atoms at and around the reacting bonds, with all the others held.", "warnings": "The optimiser's points go through the program's interface for dynamics, which can warn of a trajectory's energy whenever the search jumps to an unrelated structure. A real change of electronic state at a given structure shows against its single point, and is then listed as a doubt."}, "known_errors": ["This sort of step hasn't been checked against measurements. In a related check of 14 measured bonds of H, O, Cl and I atoms to metals, r²SCAN+rVV10 overbound by a mean 12% (28% in the four with a halogen), where RPBE erred by 5%.", "In 25 such steps whose site and path were searched again, from other seeds and harder, the barrier moved by a mean 0.09 eV (16%). It fell by 0.1 to 0.2 eV in four, and rose by 0.1 to 0.5 eV in six. ", "Energies are electronic ones, extrapolated to no smearing, with no zero-point, thermal or entropy terms and no spin–orbit coupling. They hold for this slab and coverage, and the slab's size wasn't varied for this case.", "The adatom stands for one that a step edge, an ion or earlier etching has supplied, and the cost of making it isn't included. Real metals often etch through a thicker reacted layer, or as dimers and trimers, which weren't calculated."], "doubts": ["The leaving molecule has an open shell, for which semilocal DFT without spin–orbit coupling is less sure. That bears only on the energies to the gas.", "Some of these results are doubtful; see the notes after them."], "reacting_bonds": {"mechanism_searched": "The adatom binds one more F, which may also stay bound to the terrace. The path ends at the adsorbed PtF₂, if that has a minimum, and the desorption is then given only as an energy.", "bonds_to_form": ["Pt65–F67"], "bonds_free_to_break_or_stay": ["Pt58–F67"]}, "outcome": "One saddle was found on the path. The step's largest rise is from the surface before the step to the products apart. The path's end is barely a minimum, and would hardly last. At the path's end the new ligand is clear of the terrace.", "values": [{"quantity": "barrier", "definition": "The energy of the saddle less that of the surface before the step.", "eV": {"r²SCAN+rVV10": 0.28, "RPBE": 0.19}, "zero_point_term_to_add_eV": {"r²SCAN+rVV10": -0.01}}, {"quantity": "reverse barrier", "definition": "The energy of the saddle less that of the path's end.", "eV": {"r²SCAN+rVV10": 0.01, "rev-vdW-DF2": 0.03, "RPBE": 0.09}, "agreement": "The slab's 2 methods with dispersion span 0.02 eV.", "zero_point_term_to_add_eV": {"r²SCAN+rVV10": 0.0}}, {"quantity": "largest rise", "definition": "Each method's own largest rise from one state to a later one, between the reactants and the products, among the states that it calculated. In r²SCAN+rVV10 it's from the surface before the step to the products apart.", "eV": {"r²SCAN+rVV10": 2.89, "rev-vdW-DF2": 2.66, "RPBE": 1.71}, "agreement": "The slab's 2 methods with dispersion span 0.23 eV, or 8% of r²SCAN+rVV10's value.", "zero_point_term_to_add_eV": {"r²SCAN+rVV10": 0.0}}, {"quantity": "reaction energy", "definition": "The energy of the products apart less that of the surface before the step. It's negative where the step releases energy. The surface after was relaxed from this path's end, and may not be in its lowest form.", "eV": {"r²SCAN+rVV10": 2.89, "rev-vdW-DF2": 2.66, "RPBE": 1.71}, "agreement": "The slab's 2 methods with dispersion agree on the sign, and span 0.23 eV, or 8% of r²SCAN+rVV10's value. RPBE, without dispersion, has the same sign as r²SCAN+rVV10.", "zero_point_term_to_add_eV": {"r²SCAN+rVV10": 0.0}}, {"quantity": "reaction energy before anything leaves", "definition": "The energy of the path's end less that of the surface before the step. The path's end may not be the adsorbed product's lowest form.", "eV": {"r²SCAN+rVV10": 0.27, "rev-vdW-DF2": 0.2, "RPBE": 0.1}, "agreement": "The slab's 2 methods with dispersion agree on the sign, and span 0.07 eV, or 26% of r²SCAN+rVV10's value. RPBE, without dispersion, has the same sign as r²SCAN+rVV10.", "zero_point_term_to_add_eV": {"r²SCAN+rVV10": 0.0}}, {"quantity": "desorption energy of what leaves", "definition": "The energy of the products apart less that of the path's end. It includes the surface's relaxation afterwards, and no barrier to it was searched for. The path's end may not be the adsorbed product's lowest form.", "eV": {"r²SCAN+rVV10": 2.62, "rev-vdW-DF2": 2.46, "RPBE": 1.61}, "agreement": "The slab's 2 methods with dispersion agree on the sign, and span 0.16 eV, or 6% of r²SCAN+rVV10's value. RPBE, without dispersion, has the same sign as r²SCAN+rVV10.", "zero_point_term_to_add_eV": {"r²SCAN+rVV10": 0.0}}, {"quantity": "reaction energy to the lowest adsorbed product found", "definition": "The energy of the lowest adsorbed product of a separate search, to which no path was calculated, less that of the surface before the step. In it the adatom is on 2 terrace atoms, and has F at 1.97 Å (on 1 terrace atom) and F at 1.97 Å (on 1 terrace atom). r²SCAN+rVV10 chose that product, and in RPBE the path's end is lower.", "eV": {"r²SCAN+rVV10": -0.13, "rev-vdW-DF2": 0.01}}, {"quantity": "desorption energy from the lowest adsorbed product found", "definition": "The energy of the products apart less that of this adsorbed product. No barrier to it was searched for. r²SCAN+rVV10 chose that product, and in RPBE the path's end is lower.", "eV": {"r²SCAN+rVV10": 3.02, "rev-vdW-DF2": 2.65, "RPBE": 1.48}, "agreement": "The slab's 2 methods with dispersion agree on the sign, and span 0.37 eV, or 12% of r²SCAN+rVV10's value. RPBE, without dispersion, has the same sign as r²SCAN+rVV10."}], "rate_constants": {"about": "log₁₀ of rates in s⁻¹ over one saddle at one site, by harmonic transition-state theory. Each takes its method's energies, and r²SCAN+rVV10's quantum vibrations of the atoms that the zero-point terms cover, with those under 50 cm⁻¹ raised to that. The spread is that of the methods with dispersion. It isn't the whole error, since tunnelling, other paths, anharmonic motion and the other atoms' entropy are left out. None is given where a barrier is too low for the theory, or from a molecule that the method binds by under 3kT. They haven't been checked against measurements, and aren't rates of growth or etching.", "tables": [{"of": "From the surface before the step over the saddle. The products lie above this saddle, so the whole step can be far slower.", "rates": [{"celsius": 25, "log10_per_second": {"r²SCAN+rVV10": 7.6, "rev-vdW-DF2": 8.4, "RPBE": 9.1}, "spread_in_decades": 0.8}, {"celsius": 250, "log10_per_second": {"r²SCAN+rVV10": 9.5, "rev-vdW-DF2": 10.0, "RPBE": 10.4}, "spread_in_decades": 0.5}, {"celsius": 600, "log10_per_second": {"r²SCAN+rVV10": 10.6, "rev-vdW-DF2": 10.9, "RPBE": 11.1}, "spread_in_decades": 0.3}]}]}, "states": {"about": "All of these are r²SCAN+rVV10's, unless a key names another method. An atom's number is its place in the cell, and a bonded neighbour is any atom within about 1.3 times the sum of the covalent radii, which at a saddle can be a mere contact. Energies count from the surface before the step, with any arriving gas far away. An imaginary wavenumber is from DFT's curvature along a direction that the optimiser's model gave, so its size is a lower limit. Atoms' moments are Hirshfeld's. Where a molecule has no bound empty level, its LUMO is a state of its box. A d band's centre is taken from 10 eV below the Fermi level to 5 eV above. The dipole is the whole cell's, and is positive where its positive end is on top.", "in_order": [{"state": "the surface before the step", "is": "a minimum", "energy_eV": 0.0, "lengths_Å": {"Pt65–F67": 3.12, "Pt58–F67": 1.96}, "bonded_neighbours_Å": {"Pt58": "F67 1.96, 9 Pt at 2.78 to 2.83", "Pt65": "F66 1.88, Pt56 2.53, Pt53 2.53, Pt57 2.53", "F67": "Pt58 1.96"}, "bader_charges_e": {"Pt58": 0.33, "Pt65": 0.45, "F67": -0.57}, "work_function_eV": 6.69, "d_band_centres_from_the_fermi_level_eV": {"Pt58": -2.75, "Pt65": -2.3}, "dipole_e_Å": -0.51}, {"state": "the path's start", "is": "a minimum", "energy_eV": 0.0, "lengths_Å": {"Pt65–F67": 3.14, "Pt58–F67": 1.96}}, {"state": "the saddle", "is": "a saddle", "energy_eV": 0.28, "lengths_Å": {"Pt65–F67": 2.0, "Pt58–F67": 2.71}, "angles_deg": {"Pt58–F67–Pt65": 95}, "imaginary_wavenumber_per_cm": 40, "bonded_neighbours_Å": {"Pt58": "9 Pt at 2.77 to 2.84", "Pt65": "F66 1.90, F67 2.00, Pt53 2.51, Pt57 2.51, Pt56 2.58", "F67": "Pt65 2.00"}, "bader_charges_e": {"Pt58": 0.07, "Pt65": 0.77, "F67": -0.57}, "work_function_eV": 6.87, "dipole_e_Å": -0.62}, {"state": "the path's end", "is": "a minimum", "energy_eV": 0.27, "lengths_Å": {"Pt65–F67": 1.95, "Pt58–F67": 3.23}, "bonded_neighbours_Å": {"Pt58": "9 Pt at 2.76 to 2.82", "Pt65": "F66 1.90, F67 1.95, Pt53 2.52, Pt57 2.53, Pt56 2.58", "F67": "Pt65 1.95"}, "bader_charges_e": {"Pt58": 0.02, "Pt65": 0.81, "F67": -0.56}, "work_function_eV": 6.99, "dipole_e_Å": -0.69}, {"state": "the surface after the step", "is": "a minimum", "bonded_neighbours_Å": {"Pt58": "9 Pt at 2.78 to 2.79"}, "bader_charges_e": {"Pt58": -0.05}, "work_function_eV": 5.82, "dipole_e_Å": 0.0}, {"state": "the leaving gas", "is": "a molecule of PtF₂", "lengths_Å": {"Pt65–F67": 1.82}, "bonded_neighbours_Å": {"Pt65": "F66 1.82, F67 1.82", "F67": "Pt65 1.82"}, "bader_charges_e": {"Pt65": 1.01, "F67": -0.5}, "moments_muB": {"molecule": 2.0, "Pt65": 1.41, "F66": 0.29, "F67": 0.29}, "homo_lumo_gap_eV": {"r²SCAN+rVV10": 1.57}}]}, "structures": {"about": "Positions in Å of the reacting groups and the atoms that hold them, with the vacuum along +z. The minima and saddles are r²SCAN+rVV10's. The slab is periodic in its plane, so two bonded atoms may be printed a cell apart.", "the path's start": "Pt53 2.70 6.43 12.80; Pt56 4.16 3.92 12.82; Pt57 5.62 6.43 12.80; Pt58 4.16 8.84 12.85; Pt65 4.16 5.60 14.70; F66 4.16 5.45 16.58; F67 4.17 8.74 14.80", "the saddle": "Pt53 2.68 6.47 12.77; Pt56 4.16 4.00 12.92; Pt57 5.64 6.47 12.77; Pt58 4.16 8.84 12.84; Pt65 4.16 5.87 14.71; F66 4.16 5.30 16.52; F67 4.16 7.77 15.33", "the path's end": "Pt53 2.71 6.49 12.80; Pt56 4.16 4.00 12.89; Pt57 5.62 6.49 12.81; Pt58 4.16 8.87 12.81; Pt65 4.16 5.79 14.75; F66 4.16 4.91 16.43; F67 4.16 7.48 15.72"}, "notes_on_the_results": {"doubts": ["The program warned of the electronic state or energy of the lowest adsorbed product (unconfirmed nonmagnetic state).", "The program warned of the electronic state or energy of the surface before the step (unconfirmed nonmagnetic state).", "The program warned of the electronic state or energy of the path's start (unconfirmed nonmagnetic state).", "The program warned of the electronic state or energy of the saddle (unconfirmed nonmagnetic state).", "The program warned of the electronic state or energy of the path's end (unconfirmed nonmagnetic state).", "The program warned of the electronic state or energy of the surface after the step (unconfirmed nonmagnetic state)."]}, "run_times": ["search for an adatom's site with the learned potential PET-MAD and D3(BJ), 2 runs (67 atoms): 440 to 704 s each on 16 vCPUs (AMD EPYC, Intel Xeon).", "r²SCAN+rVV10 relaxation, with the learned potential PET-MAD choosing the steps, 8 runs (64 to 67 atoms): 200 to 592 s each on 16 vCPUs (AMD EPYC, Intel Xeon).", "r²SCAN+rVV10 single point, with a search for lower electronic states, 11 runs (64 to 67 atoms): 1,435 to 3,409 s each on 16 vCPUs (AMD EPYC, Intel Xeon).", "r²SCAN+rVV10 relaxations of a molecule in the DFT code, from several shapes and spins (3 atoms): 903 s on 8 vCPUs (AMD EPYC).", "search for the step's paths with the learned potential PET-MAD and D3(BJ) (67 atoms): 286 s on 16 vCPUs (Intel Xeon).", "starts for a second search with the learned potential PET-MAD and D3(BJ) (67 atoms): 274 s on 8 vCPUs (AMD EPYC).", "searches for saddles and their ends with a learned potential, and not DFT, 6 runs (67 atoms): 11 to 62 s each on one shared H100.", "single points on a second search's paths with the learned potential PET-MAD and D3(BJ) (67 atoms): 23 s on 4 vCPUs (AMD EPYC).", "r²SCAN+rVV10 search for saddles and their ends in the DFT code, with the learned potential PET-MAD choosing the steps (67 atoms): 2,164 s on 16 vCPUs (AMD EPYC).", "r²SCAN+rVV10 relaxation of a molecule in the DFT code, with the learned potential PET-MAD choosing the steps, 2 runs (3 atoms): 130 to 134 s each on 8 vCPUs (Intel Xeon).", "r²SCAN+rVV10 single point of a molecule in the DFT code, with a search for lower electronic states, 2 runs (3 atoms): 32 to 39 s each on 8 vCPUs (AMD EPYC).", "rev-vdW-DF2 single point of a molecule in the DFT code, with a search for lower electronic states (3 atoms): 18 s on 8 vCPUs (AMD EPYC).", "RPBE single point of a molecule in the DFT code, with a search for lower electronic states (3 atoms): 20 s on 8 vCPUs (AMD EPYC).", "rev-vdW-DF2 single point, with a search for lower electronic states, 2 runs (67 atoms): 291 to 292 s each on 16 vCPUs (AMD EPYC).", "RPBE single point, with a search for lower electronic states, 2 runs (67 atoms): 279 to 412 s each on 16 vCPUs (AMD EPYC).", "rev-vdW-DF2 single points on 3 structures in the DFT code, with a search for lower electronic states (67 atoms): 1,797 s on 16 vCPUs (Intel Xeon).", "RPBE single points on 3 structures in the DFT code, with a search for lower electronic states (67 atoms): 2,149 s on 16 vCPUs (Intel Xeon).", "r²SCAN+rVV10 force constants by finite differences in the DFT code, 4 runs (64 to 67 atoms): 967 to 2,250 s each on 16 vCPUs (AMD EPYC, Intel Xeon).", "r²SCAN+rVV10 force constants by finite differences in the DFT code (3 atoms): 113 s on 8 vCPUs (AMD EPYC).", "relaxations with a learned potential, and not DFT (67 atoms): 1 s on one shared H100."]}